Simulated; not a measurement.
{"formula": "Sr2CaSnTe4", "space_group": "P2/m", "property": "surface energy and band edges", "of": {"face": "(1 0 -1)", "terminations": ["SrSnTe2, with SrCaTe2 at 3.26 Å beneath it as cut", "SrCaTe2, with SrSnTe2 at 3.26 Å beneath it as cut"]}, "method": {"name": "r²SCAN+rVV10 on a slab, with HSE06 for the band edges that are marked so", "program": "dft", "known_error": "In our tests on ten faces, ionisation energies were on average 0.4 eV off in HSE06 and 0.8 in r²SCAN, and up to 1.1 and 1.7 too low (MgO), and seven faces' affinities 0.3 and 0.4 eV off on average, and up to 0.9 and 1.2; the surface energy is untested."}, "notes": ["The band edges are the crystal's own, and leave out the face's states in the gap, which either side may hold.", "The cut breaks 4.7 Sr–Te (3.31 to 3.32 Å), 2.4 Ca–Te (3.20 Å) and 2.4 Sn–Te (3.21 Å) bonds per nm², for the two new faces together.", "The slab's two sides differ, so its energy and stress are their means, and any pair of numbers is in the order of the terminations.", "The slab is bare and stoichiometric. A learned potential (PET-OMat) chose its cut and starting positions, from which r²SCAN+rVV10 relaxed it, with its middle held. A reconstruction may have been missed.", "The values leave out spin–orbit coupling.", "The remaining notes are on the crystal's structure and ground state.", "The gap in r²SCAN+rVV10 is typically 20 to 30% too narrow, by our tests."], "structure": {"cell": {"a": 7.985, "b": 4.603, "c": 8.001, "beta": 109.37}, "sites": [["Sr", "1a", 0, 0, 0], ["Sr", "1f", 0, 0.5, 0.5], ["Ca", "1e", 0.5, 0.5, 0], ["Sn", "1g", 0.5, 0, 0.5], ["Te", "2m", 0.2627, 0, 0.7546], ["Te", "2n", 0.2622, 0.5, 0.2529]], "relaxed_in": "r²SCAN+rVV10", "starting_structure": "a calculated one from the Alexandria database", "slab": {"atoms": 24, "thickness_A": 19.6, "surface_cell": {"a": 4.6, "b": 9.24, "gamma": 90.0}}}, "values": {"mean_surface_energy_J_per_m2": 0.41, "ionisation_energy_eV": [4.8, 4.26], "electron_affinity_eV": [2.87, 2.33], "ionisation_energy_hse06_eV": [4.94, 4.41], "electron_affinity_hse06_eV": [2.67, 2.14], "filled_surface_states_above_valence_top_eV": 0.27, "mean_tensile_surface_stress_averaged_over_directions_N_per_m": 0.5, "outer_atoms_move_out_from_slab_middle_A": [{"Te": -0.04, "Sr": -0.08, "Sn": -0.17}, {"Te": 0.08, "Sr": -0.06, "Ca": -0.15}]}, "ground_state": {"method": "r²SCAN+rVV10", "program": "dft", "energy_above_hull_meV_per_atom": 35, "magnetic_order": "none"}, "run_times": {"this_property": ["The learned potential PET-OMat, first guess at the structure, which DFT may not use (8 atoms): 7 s on 4 vCPUs (Intel Xeon).", "The learned potential PET-OMat, screening and relaxations of candidate slabs, 3 runs (at most 128 atoms): from 16 s (1 face) to 2.5 min (14 faces) on 16 vCPUs (AMD EPYC), summing to 3.2 min.", "r²SCAN+rVV10 relaxation in a fixed cell, 6 runs (cell with vacuum): from 15 s (32 atoms, 4 k-points, 4 steps) to 53 s (48 atoms, 6 k-points, 4 steps) on 16 vCPUs (AMD EPYC), summing to 3.0 min.", "r²SCAN+rVV10 single point, 8 runs (cell with vacuum): from 12 s (32 atoms, 4 k-points) to 36 s (48 atoms, 9 k-points) on 16 vCPUs (AMD EPYC), summing to 2.6 min.", "r²SCAN+rVV10 single point, 5 runs: from 12 s (8 atoms, 60 k-points) to 24 s (16 atoms, 36 k-points) on 4 vCPUs (AMD EPYC), summing to 93 s.", "r²SCAN+rVV10 single point with band energies, 3 runs (cell with vacuum): from 37 s (24 atoms, 15 k-points, bands at 18 k-points) to 2.1 min (48 atoms, 9 k-points, bands at 14 k-points) on 16 vCPUs (AMD EPYC), summing to 3.5 min.", "r²SCAN+rVV10 single point with band energies (8 atoms, 45 k-points, bands at 1 k-point): 10 s on 4 vCPUs (AMD EPYC).", "HSE06 single point with band energies (8 atoms, 45 k-points, bands at 7 k-points): 19 s on 16 vCPUs (AMD EPYC).", "HSE06 single point, 3 runs (cell with vacuum): from 26 s (16 atoms, 6 k-points) to 82 s (32 atoms, 4 k-points) on 16 vCPUs (AMD EPYC), summing to 2.8 min.", "Together these used 4.2 vCPU-hours.", "These runs were for 3 cuts of its faces together."]}}